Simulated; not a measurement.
{"formula": "Ba3Ag4Sn8", "space_group": "C2/m", "property": "electric field gradients and quadrupole couplings", "method": {"name": "r²SCAN", "program": "dft", "known_error": "In our tests on 74 crystals, 83 quadrupole couplings of various elements lay typically 10% from the measured ones, and within 25% four times in five, though small ones can be far off."}, "notes": ["The gradients are for atoms at rest. Vzz is the tensor's principal value of largest size. A coupling is the size of eQVzz/h, for the isotope's tabulated quadrupole moment Q (Stone, IAEA, INDC(NDS)-0833, 2021). A site's number counts its element's sites in the structure's order.", "Spin–orbit coupling is left out, which can move the gradients at and beside Sn. In our tests it moved some heavy elements' by next to nothing, and Bi's in Bi₂Se₃ by over half."], "structure": {"cell": {"a": 18.37, "b": 6.947, "c": 6.748, "beta": 99.13}, "sites": [["Ba", "2a", 0, 0, 0], ["Ba", "4i", 0.3292, 0, 0.6681], ["Ag", "4h", 0, 0.2105, 0.5], ["Ag", "4i", 0.2097, 0, 0.1628], ["Sn", "4i", 0.1301, 0, 0.4752], ["Sn", "4i", 0.4752, 0, 0.1984], ["Sn", "8j", 0.1622, 0.2578, 0.8321]], "relaxed_in": "r²SCAN", "starting_structure": "a guess, made by putting other elements into another crystal's structure, and relaxing or resizing it with learned potentials"}, "values": {"sites": {"Ba1": {"Vzz_1e21_V_per_m2": -2.92, "asymmetry": 0.33, "Vzz_axis": "at 33° to its shortest bond (to Ag)", "isotope": "137Ba", "quadrupole_coupling_size_MHz": 16.6, "highest_NQR_line_MHz": 8.47}, "Ba2": {"Vzz_1e21_V_per_m2": 2.66, "asymmetry": 0.14, "Vzz_axis": "at 65° to its shortest bond (to Sn)", "isotope": "137Ba", "quadrupole_coupling_size_MHz": 15.2, "highest_NQR_line_MHz": 7.6}, "Ag1": {"Vzz_1e21_V_per_m2": 3.42, "asymmetry": 0.1}, "Ag2": {"Vzz_1e21_V_per_m2": 2.84, "asymmetry": 0.58}, "Sn1": {"Vzz_1e21_V_per_m2": -11.9, "asymmetry": 0.19}, "Sn2": {"Vzz_1e21_V_per_m2": -7.91, "asymmetry": 0.47}, "Sn3": {"Vzz_1e21_V_per_m2": -15.1, "asymmetry": 0.15}}}, "ground_state": {"method": "r²SCAN", "program": "dft", "energy_above_hull_meV_per_atom": 0, "magnetic_order": "none"}, "notes_on_the_results": {"notes": ["At Ag1, Ag2, Sn1, Sn2 and Sn3, a coarser mesh of k-points may change the gradient by up to a quarter, or by 0.04 × 10²¹ V/m² where it is small."]}, "run_times": {"this_property": ["r²SCAN single point with electric field gradients, 2 runs (15 atoms): 23 s (243 k-points) and 41 s (480 k-points) on 16 vCPUs (AMD EPYC)."]}}